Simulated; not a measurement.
{"formula": "Mg3Pd4Au", "space_group": "Pmmm", "property": "Mössbauer parameters", "of": {"nucleus": "197Au"}, "method": {"name": "r²SCAN", "program": "dft", "known_error": "Those of linear gold(I) were 11 to 38% too small, and those of square-planar gold(III) up to 1.9 mm/s off, most of all where the measured one is near zero."}, "notes": ["Spin–orbit coupling is left out, which can move the gradients at and beside Au. In our tests it moved some heavy elements' by next to nothing, and Bi's in Bi₂Se₃ by over half."], "structure": {"cell": {"a": 3.601, "b": 4.181, "c": 8.385}, "sites": [["Mg", "1a", 0, 0, 0], ["Mg", "2r", 0, 0.5, 0.2615], ["Pd", "1f", 0.5, 0.5, 0], ["Pd", "1h", 0.5, 0.5, 0.5], ["Pd", "2s", 0.5, 0, 0.2434], ["Au", "1c", 0, 0, 0.5]], "relaxed_in": "r²SCAN", "starting_structure": "a calculated one from the Alexandria database"}, "values": {"sites": {"Au": {"isomer_shift_mm_per_s": null, "quadrupole_splitting_mm_per_s": 0.91, "Vzz_1e21_V_per_m2": 8.23, "asymmetry": 0.48, "Vzz_axis": "along c"}}}, "ground_state": {"method": "r²SCAN", "program": "dft", "energy_above_hull_meV_per_atom": 2, "magnetic_order": "none"}, "notes_on_the_results": {"notes": ["The parameters are for atoms at rest. Velocities are for the γ ray of 77.3 keV. The splitting has the sign of eQVzz, for the ground level's tabulated quadrupole moment Q of +547 mb (Stone, IAEA, INDC(NDS)-0833, 2021).", "At Au the isomer shift comes out as +2.28 mm/s.", "By Löwdin's projections in the DFT code, Au's d orbitals hold 9.77 electrons, and dxy + dx²−y² − (dxz + dyz)/2 − dz² is −0.01, with z along the axis of Vzz. These counts move charge from anions to cations, so they compare only between sites with like neighbours, and to about 0.03 electron. A positive imbalance makes Vzz more positive, but uneven p orbitals, which aren't counted, often outweigh it.", "The isomer shift is against a source in Pt, from the density at the nucleus by a straight line that is fitted to the measured shifts of 12 sites. It misses those by nearly a fifth of their range, so the shift isn't given as a value."]}, "run_times": {"this_property": ["r²SCAN single point with electric field gradients (8 atoms, 3,136 k-points): 2.4 min on 4 vCPUs (Intel Xeon).", "r²SCAN single point with electric field gradients on a coarser k-mesh as a check (8 atoms, 1,430 k-points): 97 s on 4 vCPUs (Intel Xeon).", "r²SCAN single point (8 atoms, 700 k-points): 32 s on 4 vCPUs (AMD EPYC).", "Together these used 18 vCPU-minutes."]}}